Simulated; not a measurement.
{"formula": "Nb5Si4", "space_group": "P6_3/mcm", "property": "electric field gradients and quadrupole couplings", "method": {"name": "r²SCAN", "program": "dft", "known_error": "In our tests on 74 crystals, 83 quadrupole couplings of various elements lay typically 10% from the measured ones, and within 25% four times in five, though small ones can be far off."}, "notes": ["The gradients are for atoms at rest. Vzz is the tensor's principal value of largest size. A coupling is the size of eQVzz/h, for the isotope's tabulated quadrupole moment Q (Stone, IAEA, INDC(NDS)-0833, 2021). A site's number counts its element's sites in the structure's order."], "caution": "Some of these results are doubtful; see the notes after them.", "values": {"sites": {"Nb1": {"Vzz_1e21_V_per_m2": -2.2, "asymmetry": 0.0, "Vzz_axis": "along c (towards a neighbouring Nb)", "isotope": "93Nb", "quadrupole_coupling_size_MHz": 17.0, "highest_NQR_line_MHz": 2.83}, "Nb2": {"Vzz_1e21_V_per_m2": -3.24, "asymmetry": 0.77, "Vzz_axis": "at right angles to c (towards a neighbouring Si)", "isotope": "93Nb", "quadrupole_coupling_size_MHz": 25.1, "highest_NQR_line_MHz": 3.97}, "Si1": {"Vzz_1e21_V_per_m2": 3.44, "asymmetry": 0.0}, "Si2": {"Vzz_1e21_V_per_m2": 2.75, "asymmetry": 0.69}}}, "structure": {"cell": {"a": 7.824, "c": 5.32}, "sites": [["Nb", "4d", "1/3", "2/3", 0], ["Nb", "6g", 0.271, 0, 0.25], ["Si", "2b", 0, 0, 0], ["Si", "6g", 0.6027, 0, 0.25]], "relaxed_in": "r²SCAN", "starting_structure": "a calculated one from the Open Quantum Materials Database"}, "ground_state": {"method": "r²SCAN", "program": "dft", "energy_above_hull_meV_per_atom": 70, "magnetic_order": "none"}, "notes_on_the_results": {"notes": ["By Löwdin's projections, Nb1's d orbitals hold 4.40 electrons, and dxy + dx²−y² − (dxz + dyz)/2 − dz² is −0.11, with z along the axis of Vzz; Nb2's d orbitals hold 4.51 electrons, and dxy + dx²−y² − (dxz + dyz)/2 − dz² is −0.17, with z along the axis of Vzz. These counts move charge from anions to cations, so they compare only between sites with like neighbours, and to about 0.03 electron. A positive imbalance makes Vzz more positive, but uneven p orbitals, which aren't counted, often outweigh it.", "At Si1 and Si2, a coarser mesh of k-points may change the gradient by up to a quarter, or by 0.04 × 10²¹ V/m² where it is small."]}, "run_times": {"this_property": ["r²SCAN single point with electric field gradients, 2 runs (18 atoms): 8 s (490 k-points) and 11 s (768 k-points) on 16 vCPUs (AMD EPYC).", "r²SCAN single point (18 atoms, 490 k-points): 11 s on 16 vCPUs (AMD EPYC).", "Together these used 8.0 vCPU-minutes."]}}